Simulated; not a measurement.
{"material": "amorphous Ta₂O₅ on InAlAs₂", "family": "amorphous insulators on silicon, germanium and other cubic channels", "design": {"channel": "InAlAs2", "host": "Ta", "guest": null, "share": 0.3, "nitrogen": 0}, "what": "one periodic stack of amorphous Ta₂O₅ and InAlAs₂(001), with two interfaces", "formula": "Al24In24Ta38As40O107", "method": "A stack is periodic, with two abrupt interfaces on InAlAs₂(001), and has no native oxide, interlayer, hydrogen or fixed charge. Both of the channel's faces end in Al and In. The insulator has just enough extra anions to take the electrons of the faces' cut bonds. The channel is an unstrained, ordered cell of eight atoms, and not a random alloy. The insulator was melted and quenched between the faces by the learned potential PET-MAD, with every mass set to 25 u, under restraints that keep the channel whole, its back bonds free of anions, the anions apart and the film unpolarised. Then r²SCAN relaxed it for up to about eight steps at one k-point, with the channel's inner planes held, and lined up the two sides by the potentials at their atoms. The insulator's edges are medians over 6 cells of the glass alone, which PET-MAD quenched and r²SCAN relaxed. They are from PBE0 with 1/ε∞ of exact exchange, in one snapshot of PET-MAD's zero-point and 300 K vibrations. The channel's edges are HSE06's at r²SCAN's lattice, with the valence edge raised as spin–orbit coupling raises r²SCAN's. The code is our DFT code, but for the channel's lattice and spin–orbit shift and the glass's ε∞, which are VASP's.", "check_against_measurements": {"summary": "This method failed its check, against internal photoemission from one group on 12 channels and photoemission from seven groups on silicon. Between channels, a change in the insulator's conduction edge over the channel's valence edge was 0.68 eV off (root mean square), where 0.5 was allowed and predicting no change gives 0.70. A change of insulator was 0.69 eV off for electrons, against 0.64, and 0.87 for holes, against 0.92. Without silica, both were about twice as far off as predicting no change. Against internal photoemission, the conduction edges of insulators other than silica lay 0.5 eV too low on silicon, on average, and 0.5 eV too high on germanium. Barriers for holes were 0.7 eV too high on average, and Al₂O₃'s and HfO₂'s on silicon 0.9 to 2.3 eV too high. Nine of the alloy channels weren't compared, SiGe among them. The channel's gap, which the barrier for electrons subtracts, is unchecked, as are the density, the permittivity and the bonds.", "properties": {}}, "caveats": ["The potential feels no long-range field, and it sets where the ions near the interface end up, and so the interface's dipole. Melting eight pairs again in r²SCAN moved their mean barriers by up to 0.7 eV, and the standard errors leave that out.", "A stack has a gap if r²SCAN gives it over 0.3 eV at its one k-point. The others are averaged in, and the mean is unsound if they are the majority.", "By our own rule, a cell is partly crystallised if its cations' strongest Bragg peak is over half a perfect crystal's. Glassy ones have 0.15 to 0.4 of it, and some lie between.", "The hybrid's gaps of these glasses can miss those of real films by about 2 eV either way. Silica's is 9.9 eV against a measured 8.9 (Afanas'ev and Stesmans, 2000)."], "this_stack": {"electron_barrier_ev": 0.66, "hole_barrier_ev": 3.658, "r2scan_gap_at_one_k_point_ev": 1.095}, "mean_of_all_stacks": {"electron_barrier_ev": 0.984, "hole_barrier_ev": 3.334, "percent_with_a_gap": 100.0}, "partly_crystallised": false, "strongest_bragg_peak_of_the_cations": 0.238, "mean_atom_of_the_channel_faces": {"bonds_to_insulator_anions": 2.312, "bonds_to_insulator_cations": 0.062, "bonds_along_the_face": 0.0, "share_with_under_four_bonds": 0.062}, "largest_force_left_ev_angstrom": 0.093, "quench_ps": 13.8, "structure_from_learned_potential": {"lattice_angstrom": [[11.771, 0.0, 0.0], [0.0, 11.771, 0.0], [0.0, 0.0, 32.384]], "sites_fractional": [["Al", 0.979, 0.9822, 0.453], ["In", 0.2804, 0.2743, 0.4451], ["Al", 0.0309, 0.4657, 0.4713], ["In", 0.2146, 0.7044, 0.4458], ["Al", 0.4242, 0.0222, 0.4847], ["In", 0.8054, 0.2902, 0.4495], ["Al", 0.4878, 0.4826, 0.4829], ["In", 0.7849, 0.7857, 0.4364], ["As", 0.1169, 0.3786, 0.4083], ["As", 0.3934, 0.1084, 0.4127], ["As", 0.1067, 0.8672, 0.4078], ["As", 0.3894, 0.6078, 0.4111], ["As", 0.6069, 0.3768, 0.4212], ["As", 0.8912, 0.1261, 0.4061], ["As", 0.6012, 0.88, 0.4096], ["As", 0.8991, 0.6147, 0.4099], ["Al", 0.0036, 0.2509, 0.3625], ["In", 0.2474, 0.9956, 0.365], ["Al", 0.9939, 0.7442, 0.3622], ["In", 0.253, 0.5038, 0.3622], ["Al", 0.5064, 0.2502, 0.3681], ["In", 0.7432, 0.9973, 0.3643], ["Al", 0.4975, 0.7456, 0.3654], ["In", 0.7455, 0.5033, 0.3677], ["As", 0.1142, 0.125, 0.318], ["As", 0.3858, 0.375, 0.318], ["As", 0.1142, 0.625, 0.318], ["As", 0.3858, 0.875, 0.318], ["As", 0.6142, 0.125, 0.318], ["As", 0.8858, 0.375, 0.318], ["As", 0.6142, 0.625, 0.318], ["As", 0.8858, 0.875, 0.318], ["Al", 0.0, 0.0, 0.2726], ["In", 0.25, 0.25, 0.2726], ["Al", 0.0, 0.5, 0.2726], ["In", 0.25, 0.75, 0.2726], ["Al", 0.5, 0.0, 0.2726], ["In", 0.75, 0.25, 0.2726], ["Al", 0.5, 0.5, 0.2726], ["In", 0.75, 0.75, 0.2726], ["As", 0.1142, 0.375, 0.2272], ["As", 0.3858, 0.125, 0.2272], ["As", 0.1142, 0.875, 0.2272], ["As", 0.3858, 0.625, 0.2272], ["As", 0.6142, 0.375, 0.2272], ["As", 0.8858, 0.125, 0.2272], ["As", 0.6142, 0.875, 0.2272], ["As", 0.8858, 0.625, 0.2272], ["Al", 0.0, 0.25, 0.1817], ["In", 0.25, 0.0, 0.1817], ["Al", 0.0, 0.75, 0.1817], ["In", 0.25, 0.5, 0.1817], ["Al", 0.5, 0.25, 0.1817], ["In", 0.75, 0.0, 0.1817], ["Al", 0.5, 0.75, 0.1817], ["In", 0.75, 0.5, 0.1817], ["As", 0.1142, 0.125, 0.1363], ["As", 0.3858, 0.375, 0.1363], ["As", 0.1142, 0.625, 0.1363], ["As", 0.3858, 0.875, 0.1363], ["As", 0.6142, 0.125, 0.1363], ["As", 0.8858, 0.375, 0.1363], ["As", 0.6142, 0.625, 0.1363], ["As", 0.8858, 0.875, 0.1363], ["Al", 0.9953, 0.0044, 0.0922], ["In", 0.253, 0.2531, 0.0892], ["Al", 0.0032, 0.502, 0.0907], ["In", 0.2502, 0.7449, 0.091], ["Al", 0.5023, 0.0003, 0.0925], ["In", 0.7526, 0.2471, 0.089], ["Al", 0.5051, 0.4939, 0.0894], ["In", 0.7454, 0.752, 0.0912], ["As", 0.1287, 0.3919, 0.0449], ["As", 0.3986, 0.1275, 0.0468], ["As", 0.1043, 0.8735, 0.0492], ["As", 0.3869, 0.6198, 0.0461], ["As", 0.6176, 0.3686, 0.0416], ["As", 0.8953, 0.1283, 0.044], ["As", 0.6147, 0.8827, 0.0466], ["As", 0.8863, 0.6304, 0.0469], ["Al", 0.0204, 0.2634, 0.0006], ["In", 0.2496, 0.0013, 0.0135], ["Al", 0.9662, 0.7823, 0.0033], ["In", 0.2536, 0.5169, 0.992], ["Al", 0.5178, 0.228, 0.9926], ["In", 0.7584, 0.0012, 0.0006], ["Al", 0.4707, 0.7767, 0.0079], ["In", 0.7779, 0.4788, 0.0042], ["O", 0.3528, 0.8534, 0.9885], ["O", 0.2614, 0.2461, 0.707], ["O", 0.1822, 0.597, 0.858], ["O", 0.8757, 0.8953, 0.4708], ["O", 0.2662, 0.4138, 0.6542], ["O", 0.0672, 0.5102, 0.784], ["Ta", 0.8841, 0.5013, 0.6077], ["Ta", 0.7763, 0.9748, 0.6448], ["Ta", 0.2655, 0.7386, 0.7237], ["O", 0.6773, 0.1778, 0.8708], ["O", 0.6491, 0.4003, 0.8383], ["O", 0.5535, 0.0961, 0.8045], ["O", 0.2348, 0.232, 0.5092], ["Ta", 0.4687, 0.7633, 0.5225], ["O", 0.9591, 0.6728, 0.8859], ["O", 0.5, 0.2048, 0.9357], ["O", 0.1579, 0.4521, 0.5878], ["Ta", 0.5723, 0.7735, 0.9135], ["O", 0.9322, 0.202, 0.7153], ["Ta", 0.484, 0.9716, 0.8289], ["O", 0.4741, 0.3029, 0.8023], ["O", 0.1264, 0.0648, 0.7369], ["Ta", 0.1363, 0.1399, 0.9338], ["O", 0.0934, 0.6044, 0.4833], ["O", 0.9111, 0.8805, 0.6672], ["Ta", 0.6493, 0.7658, 0.7972], ["O", 0.2353, 0.6788, 0.9501], ["O", 0.0064, 0.0914, 0.905], ["O", 0.3985, 0.1707, 0.6442], ["O", 0.5535, 0.62, 0.8903], ["O", 0.1212, 0.8054, 0.7022], ["O", 0.1127, 0.2059, 0.6554], ["O", 0.1811, 0.2201, 0.5859], ["O", 0.5433, 0.7194, 0.9658], ["O", 0.5965, 0.9281, 0.9346], ["O", 0.2983, 0.4138, 0.7656], ["Ta", 0.6464, 0.7076, 0.6145], ["O", 0.389, 0.5353, 0.8274], ["Ta", 0.161, 0.5393, 0.6399], ["O", 0.0611, 0.2841, 0.9448], ["O", 0.5597, 0.3279, 0.6451], ["O", 0.7878, 0.6276, 0.6222], ["Ta", 0.126, 0.5895, 0.5446], ["O", 0.8319, 0.4307, 0.7056], ["Ta", 0.9687, 0.8057, 0.7118], ["O", 0.5361, 0.8826, 0.7751], ["O", 0.8975, 0.4129, 0.4761], ["O", 0.5117, 0.0157, 0.6983], ["O", 0.6518, 0.0793, 0.6372], ["O", 0.112, 0.4208, 0.5167], ["Ta", 0.206, 0.0049, 0.7848], ["O", 0.961, 0.5561, 0.5633], ["O", 0.4078, 0.8165, 0.9028], ["O", 0.4853, 0.24, 0.721], ["O", 0.7282, 0.2445, 0.7796], ["O", 0.2488, 0.8771, 0.7578], ["Ta", 0.1479, 0.1073, 0.5323], ["O", 0.8961, 0.0911, 0.6293], ["O", 0.9659, 0.4355, 0.8692], ["Ta", 0.5327, 0.5097, 0.8504], ["Ta", 0.2402, 0.8615, 0.5429], ["O", 0.8185, 0.5133, 0.9414], ["Ta", 0.1117, 0.6457, 0.906], ["O", 0.9255, 0.8945, 0.8778], ["O", 0.5056, 0.9011, 0.499], ["O", 0.9362, 0.3382, 0.613], ["Ta", 0.9158, 0.9222, 0.8189], ["O", 0.834, 0.0487, 0.8279], ["O", 0.5767, 0.7706, 0.6602], ["Ta", 0.6109, 0.0857, 0.9207], ["Ta", 0.5622, 0.8654, 0.7112], ["O", 0.9004, 0.3864, 0.7752], ["Ta", 0.3657, 0.2703, 0.7568], ["Ta", 0.2739, 0.2656, 0.6349], ["O", 0.6959, 0.2188, 0.697], ["O", 0.1588, 0.8067, 0.8952], ["O", 0.7366, 0.7536, 0.9103], ["O", 0.1238, 0.1391, 0.9926], ["Ta", 0.0197, 0.361, 0.8208], ["O", 0.0938, 0.2651, 0.775], ["O", 0.9374, 0.8879, 0.7593], ["Ta", 0.5845, 0.4015, 0.5961], ["O", 0.7375, 0.8572, 0.6107], ["Ta", 0.8051, 0.2855, 0.7289], ["Ta", 0.9374, 0.418, 0.9288], ["Ta", 0.6181, 0.2471, 0.8198], ["O", 0.711, 0.932, 0.6951], ["O", 0.9094, 0.362, 0.9883], ["Ta", 0.862, 0.1473, 0.8825], ["O", 0.1605, 0.9824, 0.5712], ["O", 0.7388, 0.2124, 0.5037], ["O", 0.3628, 0.3399, 0.5855], ["O", 0.4954, 0.0419, 0.8803], ["O", 0.2813, 0.4527, 0.9337], ["O", 0.9419, 0.6496, 0.7231], ["O", 0.1228, 0.7578, 0.5375], ["O", 0.8507, 0.279, 0.9116], ["O", 0.472, 0.3947, 0.8875], ["O", 0.3679, 0.8089, 0.5706], ["O", 0.7972, 0.8052, 0.8143], ["O", 0.5631, 0.4145, 0.5273], ["O", 0.6104, 0.6194, 0.8108], ["O", 0.5874, 0.7504, 0.5629], ["O", 0.9536, 0.2268, 0.8408], ["Ta", 0.9714, 0.4892, 0.7344], ["O", 0.0714, 0.3977, 0.7078], ["O", 0.7768, 0.0556, 0.9231], ["O", 0.9993, 0.5377, 0.649], ["O", 0.0744, 0.9726, 0.8167], ["O", 0.8607, 0.8621, 0.9752], ["O", 0.073, 0.0501, 0.4872], ["O", 0.5977, 0.2397, 0.5741], ["O", 0.1664, 0.6571, 0.6025], ["O", 0.2816, 0.5491, 0.5372], ["O", 0.0652, 0.5187, 0.9399], ["O", 0.5657, 0.5611, 0.6097], ["O", 0.2333, 0.6229, 0.6837], ["Ta", 0.2365, 0.5154, 0.8078], ["O", 0.0018, 0.1561, 0.5538], ["O", 0.5038, 0.6272, 0.496], ["Ta", 0.0014, 0.1975, 0.6098], ["O", 0.0145, 0.7373, 0.955], ["O", 0.2201, 0.9904, 0.9439], ["Ta", 0.2616, 0.3805, 0.5405], ["O", 0.5766, 0.8396, 0.8487], ["O", 0.3272, 0.9633, 0.8259], ["O", 0.2639, 0.2122, 0.9099], ["O", 0.4141, 0.7828, 0.7123], ["O", 0.4065, 0.3348, 0.9831], ["O", 0.3143, 0.781, 0.496], ["Ta", 0.1019, 0.2184, 0.7211], ["Ta", 0.5963, 0.2509, 0.5182], ["O", 0.1753, 0.3834, 0.836], ["O", 0.6664, 0.7533, 0.7401], ["O", 0.3638, 0.3947, 0.4903], ["O", 0.2907, 0.0027, 0.5113], ["Ta", 0.8887, 0.7884, 0.9178], ["O", 0.3007, 0.1421, 0.7818], ["O", 0.6313, 0.122, 0.9812], ["Ta", 0.5484, 0.1657, 0.6716], ["Ta", 0.2771, 0.8319, 0.933], ["Ta", 0.3725, 0.3287, 0.9259], ["O", 0.2507, 0.6482, 0.7696], ["O", 0.7407, 0.423, 0.5945], ["O", 0.4899, 0.1441, 0.5026]]}, "structure_after_r2scan": {"lattice_angstrom": [[11.771, 0.0, 0.0], [0.0, 11.771, 0.0], [0.0, 0.0, 32.384]], "sites_fractional": [["Al", 0.9726, 0.9841, 0.4547], ["In", 0.276, 0.2747, 0.4411], ["Al", 0.0304, 0.4612, 0.4738], ["In", 0.2064, 0.7015, 0.4463], ["Al", 0.4179, 0.0265, 0.4849], ["In", 0.8021, 0.291, 0.4485], ["Al", 0.478, 0.4839, 0.481], ["In", 0.778, 0.7835, 0.4377], ["As", 0.1124, 0.3816, 0.4084], ["As", 0.3922, 0.109, 0.4125], ["As", 0.1037, 0.8689, 0.4095], ["As", 0.3852, 0.6091, 0.4123], ["As", 0.6036, 0.3775, 0.4204], ["As", 0.8894, 0.1267, 0.4063], ["As", 0.5986, 0.8795, 0.4106], ["As", 0.8975, 0.6173, 0.4115], ["Al", 0.0023, 0.2498, 0.3626], ["In", 0.2458, 0.994, 0.3651], ["Al", 0.9924, 0.7447, 0.3628], ["In", 0.2522, 0.5032, 0.3621], ["Al", 0.5061, 0.2499, 0.3675], ["In", 0.7422, 0.9953, 0.3647], ["Al", 0.4986, 0.7469, 0.3655], ["In", 0.7479, 0.5053, 0.3677], ["As", 0.1142, 0.125, 0.318], ["As", 0.3858, 0.375, 0.318], ["As", 0.1142, 0.625, 0.318], ["As", 0.3858, 0.875, 0.318], ["As", 0.6142, 0.125, 0.318], ["As", 0.8858, 0.375, 0.318], ["As", 0.6142, 0.625, 0.318], ["As", 0.8858, 0.875, 0.318], ["Al", 0.0, 0.0, 0.2726], ["In", 0.25, 0.25, 0.2726], ["Al", 0.0, 0.5, 0.2726], ["In", 0.25, 0.75, 0.2726], ["Al", 0.5, 0.0, 0.2726], ["In", 0.75, 0.25, 0.2726], ["Al", 0.5, 0.5, 0.2726], ["In", 0.75, 0.75, 0.2726], ["As", 0.1142, 0.375, 0.2272], ["As", 0.3858, 0.125, 0.2272], ["As", 0.1142, 0.875, 0.2272], ["As", 0.3858, 0.625, 0.2272], ["As", 0.6142, 0.375, 0.2272], ["As", 0.8858, 0.125, 0.2272], ["As", 0.6142, 0.875, 0.2272], ["As", 0.8858, 0.625, 0.2272], ["Al", 0.0, 0.25, 0.1817], ["In", 0.25, 0.0, 0.1817], ["Al", 0.0, 0.75, 0.1817], ["In", 0.25, 0.5, 0.1817], ["Al", 0.5, 0.25, 0.1817], ["In", 0.75, 0.0, 0.1817], ["Al", 0.5, 0.75, 0.1817], ["In", 0.75, 0.5, 0.1817], ["As", 0.1142, 0.125, 0.1363], ["As", 0.3858, 0.375, 0.1363], ["As", 0.1142, 0.625, 0.1363], ["As", 0.3858, 0.875, 0.1363], ["As", 0.6142, 0.125, 0.1363], ["As", 0.8858, 0.375, 0.1363], ["As", 0.6142, 0.625, 0.1363], ["As", 0.8858, 0.875, 0.1363], ["Al", 0.9952, 0.0048, 0.0916], ["In", 0.2531, 0.254, 0.0886], ["Al", 0.0025, 0.5026, 0.09], ["In", 0.2493, 0.7463, 0.0909], ["Al", 0.4998, 0.0015, 0.0919], ["In", 0.7521, 0.2486, 0.0894], ["Al", 0.5031, 0.4952, 0.0886], ["In", 0.7472, 0.75, 0.0914], ["As", 0.126, 0.3916, 0.0427], ["As", 0.3982, 0.1285, 0.044], ["As", 0.1032, 0.8738, 0.0471], ["As", 0.3835, 0.6216, 0.0438], ["As", 0.6178, 0.3686, 0.0401], ["As", 0.8958, 0.1322, 0.0432], ["As", 0.6103, 0.8775, 0.0465], ["As", 0.8876, 0.6328, 0.0445], ["Al", 0.0183, 0.267, 0.9963], ["In", 0.2426, 0.0074, 0.0107], ["Al", 0.9648, 0.7861, 0.0005], ["In", 0.2435, 0.5249, 0.9902], ["Al", 0.5235, 0.2271, 0.9899], ["In", 0.7531, 0.001, 0.0047], ["Al", 0.4654, 0.7785, 0.0052], ["In", 0.7782, 0.48, 0.0024], ["O", 0.3492, 0.8576, 0.9851], ["O", 0.2581, 0.2456, 0.7025], ["O", 0.1713, 0.5985, 0.853], ["O", 0.8697, 0.8951, 0.4709], ["O", 0.2977, 0.4203, 0.6579], ["O", 0.0619, 0.5141, 0.7735], ["Ta", 0.8603, 0.4999, 0.6146], ["Ta", 0.7603, 0.9705, 0.6425], ["Ta", 0.2552, 0.7409, 0.7224], ["O", 0.6771, 0.1885, 0.8634], ["O", 0.6436, 0.4078, 0.8315], ["O", 0.5519, 0.1017, 0.7989], ["O", 0.2131, 0.2362, 0.5014], ["Ta", 0.4572, 0.7654, 0.5229], ["O", 0.954, 0.6817, 0.8827], ["O", 0.5076, 0.2105, 0.9328], ["O", 0.1592, 0.3963, 0.6034], ["Ta", 0.567, 0.7785, 0.9102], ["O", 0.9334, 0.2127, 0.7013], ["Ta", 0.4827, 0.98, 0.8255], ["O", 0.4692, 0.3065, 0.7989], ["O", 0.1203, 0.0678, 0.7333], ["Ta", 0.135, 0.1472, 0.9288], ["O", 0.09, 0.6008, 0.4865], ["O", 0.8985, 0.8813, 0.6649], ["Ta", 0.6432, 0.769, 0.7943], ["O", 0.2298, 0.6832, 0.9464], ["O", 0.012, 0.1111, 0.8931], ["O", 0.3965, 0.1756, 0.6388], ["O", 0.5465, 0.6283, 0.8852], ["O", 0.1148, 0.8057, 0.698], ["O", 0.1175, 0.2013, 0.6478], ["O", 0.2406, 0.22, 0.5746], ["O", 0.5382, 0.725, 0.9623], ["O", 0.5954, 0.9341, 0.9305], ["O", 0.2928, 0.4185, 0.7606], ["Ta", 0.6313, 0.7073, 0.6142], ["O", 0.3791, 0.5291, 0.8248], ["Ta", 0.1562, 0.5113, 0.6483], ["O", 0.0591, 0.2903, 0.9403], ["O", 0.5498, 0.3317, 0.6441], ["O", 0.7717, 0.6346, 0.6272], ["Ta", 0.1097, 0.5848, 0.5488], ["O", 0.8258, 0.4345, 0.6916], ["Ta", 0.962, 0.8105, 0.7089], ["O", 0.5298, 0.8875, 0.7724], ["O", 0.8973, 0.4083, 0.477], ["O", 0.4996, 0.0185, 0.6958], ["O", 0.6347, 0.0737, 0.6335], ["O", 0.1034, 0.4189, 0.5231], ["Ta", 0.1994, 0.0104, 0.7828], ["O", 0.9528, 0.545, 0.5712], ["O", 0.4042, 0.8249, 0.8996], ["O", 0.4816, 0.24, 0.7182], ["O", 0.7234, 0.2548, 0.7699], ["O", 0.2359, 0.8813, 0.7559], ["Ta", 0.151, 0.1102, 0.5327], ["O", 0.8757, 0.0839, 0.627], ["O", 0.9539, 0.4456, 0.8624], ["Ta", 0.5256, 0.5124, 0.8469], ["Ta", 0.2289, 0.8608, 0.5441], ["O", 0.8175, 0.5177, 0.9384], ["Ta", 0.1063, 0.6536, 0.9017], ["O", 0.9218, 0.9018, 0.8756], ["O", 0.4933, 0.901, 0.4978], ["O", 0.9136, 0.3393, 0.6204], ["Ta", 0.9119, 0.9222, 0.8164], ["O", 0.8302, 0.0487, 0.8218], ["O", 0.5601, 0.7779, 0.6581], ["Ta", 0.6162, 0.0895, 0.9169], ["Ta", 0.5498, 0.8695, 0.7094], ["O", 0.8899, 0.402, 0.7619], ["Ta", 0.3628, 0.2758, 0.754], ["Ta", 0.275, 0.2799, 0.6323], ["O", 0.6939, 0.2224, 0.6885], ["O", 0.1582, 0.8104, 0.8905], ["O", 0.7314, 0.7579, 0.9073], ["O", 0.1155, 0.1414, 0.9873], ["Ta", 0.0005, 0.3792, 0.8121], ["O", 0.0749, 0.2731, 0.7675], ["O", 0.9376, 0.8931, 0.7565], ["Ta", 0.5569, 0.4039, 0.5945], ["O", 0.7261, 0.8555, 0.6077], ["Ta", 0.8029, 0.292, 0.7189], ["Ta", 0.935, 0.4237, 0.9243], ["Ta", 0.6192, 0.2534, 0.8128], ["O", 0.699, 0.9358, 0.6942], ["O", 0.9071, 0.3647, 0.9833], ["Ta", 0.8623, 0.158, 0.8744], ["O", 0.1566, 0.9838, 0.5722], ["O", 0.7352, 0.2077, 0.5011], ["O", 0.3874, 0.369, 0.5837], ["O", 0.4989, 0.0517, 0.8759], ["O", 0.2829, 0.4544, 0.9336], ["O", 0.9256, 0.6583, 0.723], ["O", 0.1142, 0.7509, 0.5444], ["O", 0.8513, 0.2852, 0.9059], ["O", 0.4756, 0.4031, 0.8871], ["O", 0.3572, 0.8104, 0.5712], ["O", 0.7933, 0.8058, 0.8105], ["O", 0.5593, 0.4157, 0.5232], ["O", 0.5966, 0.6242, 0.8063], ["O", 0.579, 0.7513, 0.5614], ["O", 0.9214, 0.2461, 0.8283], ["Ta", 0.9672, 0.5001, 0.721], ["O", 0.0831, 0.4043, 0.6978], ["O", 0.7777, 0.0613, 0.913], ["O", 0.9862, 0.5443, 0.6572], ["O", 0.07, 0.9799, 0.8147], ["O", 0.8582, 0.8682, 0.9729], ["O", 0.0582, 0.0505, 0.4925], ["O", 0.6025, 0.2488, 0.5731], ["O", 0.1488, 0.621, 0.6075], ["O", 0.2626, 0.5376, 0.5466], ["O", 0.064, 0.5224, 0.9345], ["O", 0.5502, 0.5652, 0.609], ["O", 0.2231, 0.6148, 0.6876], ["Ta", 0.2275, 0.5181, 0.8033], ["O", 0.0201, 0.1779, 0.5626], ["O", 0.4859, 0.6277, 0.4971], ["Ta", 0.9784, 0.1996, 0.6163], ["O", 0.0107, 0.7422, 0.9516], ["O", 0.2123, 0.994, 0.9399], ["Ta", 0.2581, 0.369, 0.5405], ["O", 0.5737, 0.8467, 0.8454], ["O", 0.3251, 0.9755, 0.8219], ["O", 0.268, 0.2167, 0.9089], ["O", 0.4014, 0.7866, 0.7103], ["O", 0.4118, 0.3335, 0.9818], ["O", 0.299, 0.7821, 0.4969], ["Ta", 0.1006, 0.2191, 0.7163], ["Ta", 0.5958, 0.2529, 0.5168], ["O", 0.1559, 0.3861, 0.8284], ["O", 0.6554, 0.7567, 0.737], ["O", 0.3534, 0.3956, 0.4912], ["O", 0.2833, 0.0062, 0.5113], ["Ta", 0.8823, 0.796, 0.9157], ["O", 0.2875, 0.154, 0.7784], ["O", 0.6385, 0.1224, 0.9775], ["Ta", 0.539, 0.1668, 0.6676], ["Ta", 0.2733, 0.8374, 0.9303], ["Ta", 0.3768, 0.333, 0.9255], ["O", 0.245, 0.657, 0.7704], ["O", 0.7254, 0.4373, 0.5935], ["O", 0.4839, 0.1476, 0.5038]]}, "definitions": "The barrier for holes is the channel's valence edge less the insulator's, and that for electrons is the insulator's conduction edge less the channel's. By our own rule, the glass's valence edge passes over one filled level for every 20 anions, which in oxides usually puts it 0.2 to 0.7 eV under the highest, and with nitrogen can put it further. Its conduction edge passes over up to as many empty levels that are spread over fewer than ten atoms.", "run_times": ["r²SCAN and HSE06 on the channel's crystal in our DFT code (8 atoms): 322 s on 16 vCPUs (Intel Xeon).", "melt, quench and vibrations of the glass with PET-MAD, 6 runs (98 atoms): 900 to 1,981 s each on 4 vCPUs (AMD EPYC, Intel Xeon).", "r²SCAN relaxation of the glass in our DFT code, 6 runs (98 atoms): 135 to 507 s each on 16 vCPUs (AMD EPYC, Intel Xeon).", "levels of the glass in our DFT code, once with HSE06 and twice with dielectric-dependent PBE0, 6 runs (98 atoms): 205 to 414 s each on 16 vCPUs (AMD EPYC).", "melt and quench of the insulator on the channel with PET-MAD, 10 runs (233 atoms): 601 to 1,482 s each on 16 vCPUs (AMD EPYC, Intel Xeon).", "r²SCAN relaxation of the stack in our DFT code, 10 runs (233 atoms): 204 to 470 s each on 16 vCPUs (AMD EPYC, Intel Xeon)."]}